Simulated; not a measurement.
{"series": "Knocking atoms off bare α-Al₂O₃(0001), then modified (O replaced by 2 F: 10 in the cell, or 7.3 per nm²), along the normal", "what_changes": "the kicked atoms", "about": "These values are gathered from the members' own records, and the series may have further members that aren't given here. A pair of members is compared in the methods that have both. The methods disagree on it if two put it in opposite orders, each by more than any stated margin, and it's otherwise too close to tell if one is within that margin. Signs are counted likewise. A percentage is null where the mean size is within the margin. Agreement between methods doesn't show that they're right.", "quantities": [{"quantity": "the least kick that takes it off, in eV", "methods_and_checks": ["Molecular dynamics in r²SCAN in VASP, on few k-points, with each threshold found to within 3%. Where surfaces are compared, each has one site, chosen for its few bonds to the host, and beside a foreign atom if any is. It needn't be the easiest site. A group's atoms all get the same velocity, and the threshold for a recoil of just one of them could be quite different. A sample was searched again in other functionals. Three thresholds in r²SCAN were checked against electron-beam damage. A threshold's largest part is the energy to free an atom, which was checked by 24 elements' cohesive energies, without zero-point or spin–orbit terms. In r²SCAN those are a mean of 0.36 eV (6%) off, and the differences between elements 0.51 eV (25%), of which 94% have the right sign. The three thresholds meet the marks that were set beforehand, and those differences miss theirs, of 20%. Neither check has a surface of this sort, so it's unchecked."], "members": [{"member": "AlF from atom 116, with 6 bonds to Al, F and O", "note": "AlF₃ leaves. After a weaker kick it comes back while moving fast sideways, and might then bounce off. Its own record lists doubts.", "r²SCAN": 8.82}, {"member": "AlF from atom 119, with 3 bonds to F and O", "note": "AlF₃ leaves.", "r²SCAN": 8.3}]}, {"quantity": "the frozen removal energy, in eV", "methods_and_checks": ["In VASP, on few k-points. The energy to take the kicked atoms far away with every atom frozen, theirs and the slab's, as single points on the r²SCAN structure. The slab and the free atoms are each neutral, and each the lowest that a few starting spins led to. The other methods start from r²SCAN's electronic states, and only rVV10 has long-range dispersion. Nothing relaxes, so it's more than a desorption energy. It can't be measured."], "members": [{"member": "AlF from atom 116, with 6 bonds to Al, F and O", "note": "Its own record lists doubts.", "r²SCAN": 13.77, "r²SCAN+rVV10": 13.99, "PBEsol": 12.85, "RPBE": 11.23, "HSE06": 13.9}, {"member": "AlF from atom 119, with 3 bonds to F and O", "r²SCAN": 12.0, "r²SCAN+rVV10": 12.19, "PBEsol": 11.38, "RPBE": 10.25, "HSE06": 12.15}], "agreement": {"margin": 0.1, "all methods": {"on_each_member's_sign": {"agree": 2, "disagree": 0}, "on_each_pair's_order": {"agree": 1, "disagree": 0}}, "r²SCAN+rVV10 against r²SCAN": {"on_each_member's_sign": {"agree": 2, "disagree": 0}, "on_each_pair's_order": {"agree": 1, "disagree": 0}, "mean_difference": 0.205, "mean_absolute_difference_as_percent_of_the_mean_size": 1.6, "mean_absolute_difference_in_changes_between_members_as_percent_of_their_mean_size": 1.7}, "PBEsol against r²SCAN": {"on_each_member's_sign": {"agree": 2, "disagree": 0}, "on_each_pair's_order": {"agree": 1, "disagree": 0}, "mean_difference": -0.77, "mean_absolute_difference_as_percent_of_the_mean_size": 6.0, "mean_absolute_difference_in_changes_between_members_as_percent_of_their_mean_size": 16.9}, "RPBE against r²SCAN": {"on_each_member's_sign": {"agree": 2, "disagree": 0}, "on_each_pair's_order": {"agree": 1, "disagree": 0}, "mean_difference": -2.14, "mean_absolute_difference_as_percent_of_the_mean_size": 16.6, "mean_absolute_difference_in_changes_between_members_as_percent_of_their_mean_size": 44.6}, "HSE06 against r²SCAN": {"on_each_member's_sign": {"agree": 2, "disagree": 0}, "on_each_pair's_order": {"agree": 1, "disagree": 0}, "mean_difference": 0.14, "mean_absolute_difference_as_percent_of_the_mean_size": 1.1, "mean_absolute_difference_in_changes_between_members_as_percent_of_their_mean_size": 1.1}}}]}